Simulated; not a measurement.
{"formula": "Ba6In2P", "space_group": "P2_1/c", "property": "Bader charges", "method": {"name": "r²SCAN, with Bader's analysis of the density", "program": "our DFT code", "known_error": "In our tests on over 100 crystals, our DFT code's and VASP's mean charges of an element differed by 0.01 e in the median, and by about 0.3 e at most, in perchlorates, where our DFT code's match a calculation with all the electrons."}, "notes": ["Sites are numbered by element in the order of the structure's list, and are given only where an element's atoms differ by 0.05 e or more.", "A Bader charge is not an oxidation state: in a salt it's usually smaller, and in an alloy it also counts how the atoms share the space.", "Our own script averages the atoms' charges, and gives any maximum of the density on a bond between two like atoms of a non-metal or metalloid to those atoms."], "caution": "Some of these results are doubtful; see the notes after them.", "structure": {"cell": {"a": 8.119, "b": 11.042, "c": 11.421, "beta": 123.9}, "sites": [["Ba", "4e", 0.1673, 0.0432, 0.3169], ["Ba", "4e", 0.2063, 0.7477, 0.071], ["Ba", "4e", 0.3643, 0.1301, 0.0438], ["In", "4e", 0.2744, 0.0866, 0.686], ["P", "2a", 0, 0, 0]], "relaxed_in": "r²SCAN", "starting_structure": "a calculated one from the Alexandria database"}, "values": {"mean_charges_e": null}, "ground_state": {"method": "r²SCAN", "program": "our DFT code", "energy_above_hull_meV_per_atom": 64, "magnetic_order": "antiferromagnetic"}, "notes_on_the_results": {"notes": ["A run for this analysis departs from the ground state's: a moment differs by 0.22 μB. So one of the two isn't converged, or they are in different states. For that reason its figures, which follow, don't count as the crystal's values.", "Bader charges, in e, as each element's mean: Ba +1.00, In −2.04 and P −1.92.", "Where an element's atoms differ, their charges by site are: Ba1 +1.06, Ba2 +0.92 and Ba3 +1.02.", "The atoms' regions have mean volumes, in Å³, of: Ba 39.9, In 72.7 and P 39.9.", "The remaining notes are on the crystal's structure and ground state.", "Only some starts reach its moments, and DFT often gives such a metal moments that the real one lacks, so this one's may not be real."]}, "run_times": {"this_property": ["Our DFT code, r²SCAN single point with Bader charges, 2 runs (36 atoms, 64 k-points, spin-polarised): 20 to 29 min each on 16 vCPUs (Intel Xeon)."]}}